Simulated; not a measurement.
{"series": "the reactions of one O vacancy (at O58, a vacancy of O) in a stack of amorphous Al₂O₃ on SnO(001), by the reagent", "what_changes": "the reagent", "about": "These values are gathered from the members' own records, and the series may have further members that aren't given here. A pair of members is compared in the methods that have both. The methods disagree on it if two put it in opposite orders, each by more than any stated margin, and it's otherwise too close to tell if one is within that margin. Signs are counted likewise. A percentage is null where the mean size is within the margin. Agreement between methods doesn't show that they're right.", "quantities": [{"quantity": "the barrier from the start, in eV", "methods_and_checks": [{"for": ["H that leaves"], "about": "Plane-wave PAW DFT, with waves that fade out about a cutoff of 510 eV and end at 561, the one k-point (¼, ¼, ¼) and 0.01 eV of Gaussian smearing. A learned potential proposed each route, and r²SCAN and HSE06 each relaxed its ends and its elastic band, unless a member's note says otherwise. The other hybrids are single points on HSE06's path, and the other functionals on r²SCAN's. Each member has its own lowest route, so the partner atoms can differ, as well as what the series changes. A route has a start and an end. Each is this route's own local minimum, with the reactants or the products side by side, and their lowest form can lie well under it. In this stack r²SCAN has rVV10 and HSE06 has D3(BJ), and the others have no dispersion. Against 10 measured activation energies of H₂'s reaction with dangling bonds and of the H's loss, with zero-point terms, HSE06 was 0.35 eV off on average (16% of their size). That missed our marks, but beat predicting no change between like cases. The others' mean misses were: HISS 0.36 eV (17%), r²SCAN 0.39 eV (18%). At the Si and Ge of a channel, its barriers counted from H₂ in the gas were on average 0.33 eV too low (21%), and its energies to free an H atom 0.48 eV too high (18%). Some of the measured barriers count from H₂ dissolved in the oxide, which could move that first error by 0.1 eV (6%) either way. Those are all in Si, SiGe, SiC or SiO₂, and no other material's, passivant's or step's energy was checked."}, {"for": ["H₂"], "about": "Plane-wave PAW DFT, with waves that fade out about a cutoff of 510 eV and end at 561, the one k-point (¼, ¼, ¼) and 0.01 eV of Gaussian smearing. A learned potential proposed each route, and r²SCAN and HSE06 each relaxed its ends and its elastic band, unless a member's note says otherwise. The other hybrids are single points on HSE06's path, and the other functionals on r²SCAN's. Each member has its own lowest route, so the partner atoms can differ, as well as what the series changes. A route has a start and an end. Each is this route's own local minimum, with the reactants or the products side by side, and their lowest form can lie well under it. A site alone was relaxed once from the clean stack's structure, with no search for lower forms. In this stack r²SCAN has rVV10 and HSE06 has D3(BJ), and the others have no dispersion. Against 10 measured activation energies of H₂'s reaction with dangling bonds and of the H's loss, with zero-point terms, HSE06 was 0.35 eV off on average (16% of their size). That missed our marks, but beat predicting no change between like cases. The others' mean misses were: HISS 0.36 eV (17%), r²SCAN 0.39 eV (18%). At the Si and Ge of a channel, its barriers counted from H₂ in the gas were on average 0.33 eV too low (21%), and its energies to free an H atom 0.48 eV too high (18%). Some of the measured barriers count from H₂ dissolved in the oxide, which could move that first error by 0.1 eV (6%) either way. Those are all in Si, SiGe, SiC or SiO₂, and no other material's, passivant's or step's energy was checked."}], "members": [{"member": "H that leaves", "note": "The step is H in the O vacancy → the vacancy + H on a nearby anion, in a cell of charge +1. The two paths differ in whether Sn25–O52 and Sn31–O60 change, so some of the functionals' spread may come from that.", "HSE06": 1.7, "HISS": 1.81, "r²SCAN": 1.71}, {"member": "H₂", "note": "The step is the O vacancy + H₂ → 2 H on its cations.", "HSE06": 0.25, "HISS": 0.42, "r²SCAN": 0.25, "RPBE": 0.23}], "agreement": {"margin": 0.05, "all methods": {"on_each_member's_sign": {"agree": 2, "disagree": 0}, "on_each_pair's_order": {"agree": 1, "disagree": 0}}, "HISS against HSE06": {"on_each_member's_sign": {"agree": 2, "disagree": 0}, "on_each_pair's_order": {"agree": 1, "disagree": 0}, "mean_difference": 0.14, "mean_absolute_difference_as_percent_of_the_mean_size": 14.4, "mean_absolute_difference_in_changes_between_members_as_percent_of_their_mean_size": 4.1}, "r²SCAN against HSE06": {"on_each_member's_sign": {"agree": 2, "disagree": 0}, "on_each_pair's_order": {"agree": 1, "disagree": 0}, "mean_difference": 0.005, "mean_absolute_difference_as_percent_of_the_mean_size": 0.5, "mean_absolute_difference_in_changes_between_members_as_percent_of_their_mean_size": 0.7}}}, {"quantity": "the reverse barrier, in eV", "methods_and_checks": [{"for": ["H that leaves"], "about": "Plane-wave PAW DFT, with waves that fade out about a cutoff of 510 eV and end at 561, the one k-point (¼, ¼, ¼) and 0.01 eV of Gaussian smearing. A learned potential proposed each route, and r²SCAN and HSE06 each relaxed its ends and its elastic band, unless a member's note says otherwise. The other hybrids are single points on HSE06's path, and the other functionals on r²SCAN's. Each member has its own lowest route, so the partner atoms can differ, as well as what the series changes. A route has a start and an end. Each is this route's own local minimum, with the reactants or the products side by side, and their lowest form can lie well under it. In this stack r²SCAN has rVV10 and HSE06 has D3(BJ), and the others have no dispersion. Against 10 measured activation energies of H₂'s reaction with dangling bonds and of the H's loss, with zero-point terms, HSE06 was 0.35 eV off on average (16% of their size). That missed our marks, but beat predicting no change between like cases. The others' mean misses were: HISS 0.36 eV (17%), r²SCAN 0.39 eV (18%). At the Si and Ge of a channel, its barriers counted from H₂ in the gas were on average 0.33 eV too low (21%), and its energies to free an H atom 0.48 eV too high (18%). Some of the measured barriers count from H₂ dissolved in the oxide, which could move that first error by 0.1 eV (6%) either way. Those are all in Si, SiGe, SiC or SiO₂, and no other material's, passivant's or step's energy was checked."}, {"for": ["H₂"], "about": "Plane-wave PAW DFT, with waves that fade out about a cutoff of 510 eV and end at 561, the one k-point (¼, ¼, ¼) and 0.01 eV of Gaussian smearing. A learned potential proposed each route, and r²SCAN and HSE06 each relaxed its ends and its elastic band, unless a member's note says otherwise. The other hybrids are single points on HSE06's path, and the other functionals on r²SCAN's. Each member has its own lowest route, so the partner atoms can differ, as well as what the series changes. A route has a start and an end. Each is this route's own local minimum, with the reactants or the products side by side, and their lowest form can lie well under it. A site alone was relaxed once from the clean stack's structure, with no search for lower forms. In this stack r²SCAN has rVV10 and HSE06 has D3(BJ), and the others have no dispersion. Against 10 measured activation energies of H₂'s reaction with dangling bonds and of the H's loss, with zero-point terms, HSE06 was 0.35 eV off on average (16% of their size). That missed our marks, but beat predicting no change between like cases. The others' mean misses were: HISS 0.36 eV (17%), r²SCAN 0.39 eV (18%). At the Si and Ge of a channel, its barriers counted from H₂ in the gas were on average 0.33 eV too low (21%), and its energies to free an H atom 0.48 eV too high (18%). Some of the measured barriers count from H₂ dissolved in the oxide, which could move that first error by 0.1 eV (6%) either way. Those are all in Si, SiGe, SiC or SiO₂, and no other material's, passivant's or step's energy was checked."}], "members": [{"member": "H that leaves", "note": "The step is H in the O vacancy → the vacancy + H on a nearby anion, in a cell of charge +1. The two paths differ in whether Sn25–O52 and Sn31–O60 change, so some of the functionals' spread may come from that.", "HSE06": 0.71, "HISS": 0.77, "r²SCAN": 0.59}, {"member": "H₂", "note": "The step is the O vacancy + H₂ → 2 H on its cations.", "HSE06": 0.99, "HISS": 1.13, "r²SCAN": 1.01, "RPBE": 0.85}], "agreement": {"margin": 0.05, "all methods": {"on_each_member's_sign": {"agree": 2, "disagree": 0}, "on_each_pair's_order": {"agree": 1, "disagree": 0}}, "HISS against HSE06": {"on_each_member's_sign": {"agree": 2, "disagree": 0}, "on_each_pair's_order": {"agree": 1, "disagree": 0}, "mean_difference": 0.1, "mean_absolute_difference_as_percent_of_the_mean_size": 11.8, "mean_absolute_difference_in_changes_between_members_as_percent_of_their_mean_size": 28.6}, "r²SCAN against HSE06": {"on_each_member's_sign": {"agree": 2, "disagree": 0}, "on_each_pair's_order": {"agree": 1, "disagree": 0}, "mean_difference": -0.05, "mean_absolute_difference_as_percent_of_the_mean_size": 8.2, "mean_absolute_difference_in_changes_between_members_as_percent_of_their_mean_size": 50.0}}}, {"quantity": "the reaction energy, in eV", "methods_and_checks": [{"for": ["H that leaves"], "about": "Plane-wave PAW DFT, with waves that fade out about a cutoff of 510 eV and end at 561, the one k-point (¼, ¼, ¼) and 0.01 eV of Gaussian smearing. A learned potential proposed each route, and r²SCAN and HSE06 each relaxed its ends and its elastic band, unless a member's note says otherwise. The other hybrids are single points on HSE06's path, and the other functionals on r²SCAN's. Each member has its own lowest route, so the partner atoms can differ, as well as what the series changes. A route has a start and an end. Each is this route's own local minimum, with the reactants or the products side by side, and their lowest form can lie well under it. In this stack r²SCAN has rVV10 and HSE06 has D3(BJ), and the others have no dispersion. Against 10 measured activation energies of H₂'s reaction with dangling bonds and of the H's loss, with zero-point terms, HSE06 was 0.35 eV off on average (16% of their size). That missed our marks, but beat predicting no change between like cases. The others' mean misses were: HISS 0.36 eV (17%), r²SCAN 0.39 eV (18%). At the Si and Ge of a channel, its barriers counted from H₂ in the gas were on average 0.33 eV too low (21%), and its energies to free an H atom 0.48 eV too high (18%). Some of the measured barriers count from H₂ dissolved in the oxide, which could move that first error by 0.1 eV (6%) either way. Those are all in Si, SiGe, SiC or SiO₂, and no other material's, passivant's or step's energy was checked."}, {"for": ["H₂"], "about": "Plane-wave PAW DFT, with waves that fade out about a cutoff of 510 eV and end at 561, the one k-point (¼, ¼, ¼) and 0.01 eV of Gaussian smearing. A learned potential proposed each route, and r²SCAN and HSE06 each relaxed its ends and its elastic band, unless a member's note says otherwise. The other hybrids are single points on HSE06's path, and the other functionals on r²SCAN's. Each member has its own lowest route, so the partner atoms can differ, as well as what the series changes. A route has a start and an end. Each is this route's own local minimum, with the reactants or the products side by side, and their lowest form can lie well under it. A site alone was relaxed once from the clean stack's structure, with no search for lower forms. In this stack r²SCAN has rVV10 and HSE06 has D3(BJ), and the others have no dispersion. Against 10 measured activation energies of H₂'s reaction with dangling bonds and of the H's loss, with zero-point terms, HSE06 was 0.35 eV off on average (16% of their size). That missed our marks, but beat predicting no change between like cases. The others' mean misses were: HISS 0.36 eV (17%), r²SCAN 0.39 eV (18%). At the Si and Ge of a channel, its barriers counted from H₂ in the gas were on average 0.33 eV too low (21%), and its energies to free an H atom 0.48 eV too high (18%). Some of the measured barriers count from H₂ dissolved in the oxide, which could move that first error by 0.1 eV (6%) either way. Those are all in Si, SiGe, SiC or SiO₂, and no other material's, passivant's or step's energy was checked."}], "members": [{"member": "H that leaves", "note": "The step is H in the O vacancy → the vacancy + H on a nearby anion, in a cell of charge +1. The two paths differ in whether Sn25–O52 and Sn31–O60 change, so some of the functionals' spread may come from that.", "HSE06": 0.99, "HISS": 1.04, "r²SCAN": 1.13}, {"member": "H₂", "note": "The step is the O vacancy + H₂ → 2 H on its cations.", "HSE06": -0.73, "HISS": -0.71, "r²SCAN": -0.76, "RPBE": -0.62}], "agreement": {"margin": 0.05, "all methods": {"on_each_member's_sign": {"agree": 2, "disagree": 0}, "on_each_pair's_order": {"agree": 1, "disagree": 0}}, "HISS against HSE06": {"on_each_member's_sign": {"agree": 2, "disagree": 0}, "on_each_pair's_order": {"agree": 1, "disagree": 0}, "mean_difference": 0.035, "mean_absolute_difference_as_percent_of_the_mean_size": 4.1, "mean_absolute_difference_in_changes_between_members_as_percent_of_their_mean_size": 1.7}, "r²SCAN against HSE06": {"on_each_member's_sign": {"agree": 2, "disagree": 0}, "on_each_pair's_order": {"agree": 1, "disagree": 0}, "mean_difference": 0.055, "mean_absolute_difference_as_percent_of_the_mean_size": 9.9, "mean_absolute_difference_in_changes_between_members_as_percent_of_their_mean_size": 9.9}}}]}